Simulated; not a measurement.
{"formula": "BaCe2Se3", "space_group": "P-3m1", "property": "orbital make-up of the electronic states", "method": {"name": "r²SCAN+rVV10, with Löwdin's projections of the states", "program": "our DFT code", "known_error": "In our tests on 61 crystals, our DFT code and VASP agreed within 0.05 eV on a centre and 1 point on a share nine times in ten, but another choice of orbitals often changes a share by 10 to 60% of itself, and typically moves a centre by 0.1 eV, or by 0.3 for an early metal's d and 0.7 for a metal's p."}, "notes": ["Our DFT code projects the states on free atoms' orbitals, made orthogonal by Löwdin's method, and our own script averages over energy, so counts and shares are approximate.", "A shell's centre is the mean energy of the middle 80% of its filled states, over all its element's atoms, and its marks are the means around their 10% and 90% points. Its count includes its share of the bonds, so a formally empty shell has one too.", "Energies are from the Fermi level, and states are counted down to −12 eV, or −17 for Ba 5p, Ce 5d and Se 4p. A shell may have gaps between its marks, so its centre is a mean and needn't be a level. Weight in a distant band can pull a mark far out, and the centre too.", "Densities of states are of both spins, and are converged to about 5%, except beside narrow peaks and in dips. Those at the Fermi level are averaged over about 0.1 eV, so beside a steep edge they take in its tail.", "The rest of the states lies in shells that aren't named, such as most elements' outer s, or in no orbital, as between the atoms. Most metals' empty p shells aren't projected on, so their neighbours' counts and shares take in part of that weight.", "The empty d shell of Ba is projected on for the shares, and not for the counts.", "The d shells of Ba and Ce are wide enough to take in part of the neighbours' states, so their weight in the filled states and at the Fermi level can be too high.", "These states are calculated without spin–orbit coupling, which would split Ba 5p, Ce 4f and Se 4p.", "The remaining notes are on the crystal's structure and ground state.", "r²SCAN leaves the 4f electron of trivalent Ce at the Fermi level, which can make an insulator a metal. A partly filled 4f shell has several states in r²SCAN, and a calculation can end in one that is up to 0.1 eV per atom above the lowest.", "r²SCAN+rVV10 can give a metal moments that are too large, or that the real one lacks, and can choose the wrong order."], "structure": {"cell": {"a": 4.345, "c": 10.869}, "sites": [["Ba", "1a", 0, 0, 0], ["Ce", "2d", "1/3", "2/3", 0.346], ["Se", "1b", 0, 0, 0.5], ["Se", "2d", "1/3", "2/3", 0.8118]], "relaxed_in": "r²SCAN+rVV10", "starting_structure": "a calculated one from the Open Quantum Materials Database"}, "values": {"filled_shells": {"Ba 5p": {"electrons_per_atom": 6.0, "centre_eV": -14.4, "lower_mark_eV": -15.2, "upper_mark_eV": -13.3}, "Ce 5d": {"electrons_per_atom": 2.0, "centre_eV": null, "lower_mark_eV": null, "upper_mark_eV": -0.3}, "Ce 4f": {"electrons_per_atom": 1.3, "centre_eV": -0.65, "lower_mark_eV": -2.2, "upper_mark_eV": -0.3}, "Se 4p": {"electrons_per_atom": 4.8, "centre_eV": -4.17, "lower_mark_eV": -5.1, "upper_mark_eV": -3.5}}, "states_at_the_fermi_level_per_eV_per_atom": 0.64, "mean_states_per_eV_per_atom_in_ranges_from_the_fermi_level": {"−1.5 to 0 eV": 0.44, "−0.3 to 0 eV": 0.48, "0 to 0.3 eV": 1.18, "0 to 1.5 eV": 2.58}, "shares_at_the_fermi_level_percent": {"Ce 4f": 40, "Ce 5d": 38, "Ba 5d": 15, "Se 4p": 3, "the rest": 4}, "states_at_the_fermi_level_per_eV_per_atom_of_its_element": {"Ba 5d": 0.56, "Ce 5d": 0.73, "Ce 4f": 0.78, "Se 4p": 0.035}}, "ground_state": {"method": "r²SCAN+rVV10", "program": "our DFT code", "energy_above_hull_meV_per_atom": 21, "magnetic_order": "antiferromagnetic"}, "notes_on_the_results": {"notes": ["Part of Ce 5d lies far down, among the s bands, which pull its lower mark down to −10.0 eV, and can pull its centre too, which comes out at −3.46 eV, so neither is given as a value.", "Within 1.5 eV of the Fermi level the density of states, per eV and atom and averaged over about 0.1 eV, is highest (4.91) at +1.30 eV. Unaveraged, it is under 0.002, as in a gap or a very light band, from about −3.07 to −1.32 eV."]}, "run_times": {"this_property": ["Our DFT code, r²SCAN+rVV10 single point with density of states, 2 runs (12 atoms, 160 k-points, 810-point k-mesh for the density of states, spin-polarised): 3.1 to 3.2 min each on 16 vCPUs (Intel Xeon).", "Of these, the runs added for the analysis of the shells (methods run: r²SCAN+rVV10) used 51 vCPU-minutes.", "Of these, the runs added for the analysis of the Fermi level (methods run: r²SCAN+rVV10) used 50 vCPU-minutes.", "A calculation may also rest on runs that weren't added for it."]}}